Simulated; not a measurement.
{"pair": "Fe–Ru", "atomic_numbers": [26, 44], "series": ["Short-range repulsion between Fe and another atom", "Short-range repulsion between Ru and another atom"], "about": "The energy of two neutral atoms as they're pushed together, over that of the separate atoms in the same method. It sets how an ion scatters and slows in plasma etching, sputtering and implantation. Each value is that of the lowest electronic state found with the nuclei at rest. A real collision can be too fast to stay in that state, and can eject electrons, and in a solid the neighbours change the last few eV.", "method": "All-electron calculations in PySCF, spin-unrestricted, with scalar relativity (spin-free X2C), Gaussian nuclei, density fitting and no spin–orbit coupling. The basis is Dyall's uncontracted all-electron triple-zeta one, to which we added even-tempered diffuse functions, and d and f functions in its gaps. It has no counterpoise correction. Of the functionals, r²SCAN is the main one, and only ωB97M-V has a term for dispersion.", "search": "At each distance r²SCAN searched the spins and the numbers of filled σ, π, δ and φ orbitals, in the like double-zeta basis, with real orbitals and the symmetry C2v. It moved one electron at a time, tried the neighbouring distances' configurations and orbitals, and tried opposite spins on the two atoms. The other methods ranked up to twelve of its configurations within 2 eV of its lowest, in that basis. Its own lowest few and each of theirs were then run in the triple-zeta basis, where each method gives its lowest. They all start from r²SCAN's orbitals, so they can miss a state that it puts higher or lacks, as where Hartree–Fock would part the two spins further, or slide into another of the same symmetry. No solution's stability was tested, so one may be a saddle point, and too high. For each free atom, up to eight within 2 eV were run in every method. A d-block atom was also run from every high-spin filling of its s and d orbitals, and of their hybrids. Under about 100 eV, Hartree–Fock then made a like search of its own for the pair, and gives the lower of its two results. MP2 and CCSD(T) weren't run on that search's states.", "correlated_methods": "CCSD(T) is unrestricted MP2 in the triple-zeta basis, plus the difference between CCSD(T) and MP2 in the double-zeta one, without its highest empty orbitals. For the pair it's the lowest over the configurations that are lowest in r²SCAN, ωB97M-V or MP2. A run with an amplitude over 0.6 has broken down, and isn't counted, for the pair or for an atom. CCSD(T) also needs the same Hartree–Fock determinant in both bases. So under 100 eV it isn't given where a jump in the difference between their MP2 correlation energies suggests otherwise, as at about 0.2% of points. MP2 and CCSD(T) correlate the outer 32 of the 70 electrons, and are given only at distances where a gap still lies between those and the rest. In MP2 tests of four heavy pairs that freeze shallow shells, that raised the repulsion by up to 4% at 20 to 110 eV, and by up to 16% at a few eV.", "formulas": "ZBL, Kr–C and Molière aren't calculations of this pair. They're the general screened Coulomb formulas that simulators of sputtering and implantation use, with the last two on Firsov's screening length, as in SDTrimSP's manual (Mutzke et al., report IPP 2019-02).", "numerical_checks": "A sample of 89 pairs was searched again, about twice as widely. Atoms with open d shells are the hardest to search, and there is one such atom in 39 of those pairs, and two in 14. Of the sample's 1845 distances, the second search was over 0.05 eV lower at 5 (at worst by 0.08 eV, for Mg–La at 2.2 Å, or 4% of its energy of 2.11 eV), and the first at 4 (at worst by 0.12 eV, for Br–Zr at 2 Å, or 7.1% of its energy of -1.67 eV). At 24 test geometries of 12 pairs, a much finer grid, exact integrals on the same density, and dropping fewer nearly dependent functions each moved r²SCAN's repulsion by at most 0.004 eV, and at most 0.7%.", "lab_check": "This sort of pair hasn't been checked against measurements, which we have only for pairs of noble gases. Pairs of noble gases missed our check against 26 curves of 14 pairs, which were fitted to the scattering of fast beams between 1954 and 1974, and mostly come from one review (Leonas, Sov. Phys. Usp. 15, 266 (1973)). At the middles of those curves, from 0.4 to 78 eV, r²SCAN's closest approach is off by a mean 5.4% (the mark was 5%, the signed mean is +3.7% and the worst 13%), CCSD(T)'s by 5.4% and the ZBL formula's by 9.7%. In its changes between pairs, of a mean 0.61 Å, r²SCAN is off by 21% (the mark was a third), with the right sign in 219 of the 222 over 0.1 Å.", "doubts": ["Some of these results are doubtful; see the notes after them."], "free_atoms_in_r²SCAN": {"Fe": {"spin": 4, "highest_filled_level_eV": -4.53}, "Ru": {"spin": 4, "highest_filled_level_eV": -4.29}}, "energies_eV": [{"distance_Å": 0.25, "r²SCAN": 11574.1, "LDA": 11547.2, "PBE0": 11567.3, "ωB97M-V": 11573.0, "Hartree–Fock": 11584.9, "ZBL": 11651.3, "Kr–C": 11362.8, "Molière": 11419.5}, {"distance_Å": 0.3, "r²SCAN": 7445.4, "LDA": 7425.2, "PBE0": 7441.0, "ωB97M-V": 7444.8, "Hartree–Fock": 7454.2, "MP2": 7449.7, "CCSD(T)": 7450.8, "ZBL": 7529.8, "Kr–C": 7383.6, "Molière": 7699.4}, {"distance_Å": 0.35, "r²SCAN": 4991.1, "LDA": 4974.8, "PBE0": 4988.4, "ωB97M-V": 4991.1, "Hartree–Fock": 5000.2, "MP2": 4993.6, "CCSD(T)": 4995.3, "ZBL": 5081.2, "Kr–C": 4997.6, "Molière": 5431.6}, {"distance_Å": 0.4, "r²SCAN": 3473.3, "LDA": 3459.6, "PBE0": 3471.1, "ωB97M-V": 3473.6, "Hartree–Fock": 3481.3, "MP2": 3475.5, "CCSD(T)": 3477.0, "ZBL": 3546.6, "Kr–C": 3490.0, "Molière": 3955.2}, {"distance_Å": 0.45, "r²SCAN": 2478.0, "LDA": 2466.1, "PBE0": 2476.0, "ωB97M-V": 2478.2, "Hartree–Fock": 2484.2, "MP2": 2479.9, "CCSD(T)": 2481.1, "ZBL": 2543.5, "Kr–C": 2499.1, "Molière": 2946.4}, {"distance_Å": 0.5, "r²SCAN": 1815.4, "LDA": 1805.2, "PBE0": 1813.9, "ωB97M-V": 1815.9, "Hartree–Fock": 1821.4, "MP2": 1817.1, "CCSD(T)": 1818.3, "ZBL": 1864.9, "Kr–C": 1827.2, "Molière": 2232.1}, {"distance_Å": 0.6, "r²SCAN": 996.1, "LDA": 988.4, "PBE0": 995.2, "ωB97M-V": 996.8, "Hartree–Fock": 1001.5, "MP2": 996.3, "CCSD(T)": 997.8, "ZBL": 1056.1, "Kr–C": 1027.1, "Molière": 1327.2}, {"distance_Å": 0.7, "r²SCAN": 534.4, "LDA": 528.9, "PBE0": 533.9, "ωB97M-V": 535.1, "Hartree–Fock": 538.8, "MP2": 533.8, "CCSD(T)": 535.3, "ZBL": 630.2, "Kr–C": 608.3, "Molière": 815.3}, {"distance_Å": 0.8, "r²SCAN": 298.3, "LDA": 293.9, "PBE0": 298.2, "ωB97M-V": 299.1, "Hartree–Fock": 303.2, "MP2": 297.2, "CCSD(T)": 299.1, "ZBL": 390.9, "Kr–C": 374.6, "Molière": 512.0}, {"distance_Å": 0.9, "r²SCAN": 172.7, "LDA": 168.8, "PBE0": 172.9, "ωB97M-V": 173.6, "Hartree–Fock": 178.6, "MP2": 171.0, "CCSD(T)": 173.5, "ZBL": 249.9, "Kr–C": 237.5, "Molière": 326.9}, {"distance_Å": 1.0, "r²SCAN": 101.6, "LDA": 97.8, "PBE0": 101.9, "ωB97M-V": 102.4, "Hartree–Fock": 108.8, "MP2": 99.42, "CCSD(T)": 102.5, "ZBL": 163.8, "Kr–C": 154.0, "Molière": 211.4}, {"distance_Å": 1.1, "r²SCAN": 59.3, "LDA": 55.4, "PBE0": 59.79, "ωB97M-V": 60.15, "Hartree–Fock": 67.47, "MP2": 56.19, "CCSD(T)": 60.02, "ZBL": 109.7, "Kr–C": 101.5, "Molière": 138.0}, {"distance_Å": 1.2, "r²SCAN": 33.69, "LDA": 29.66, "PBE0": 34.28, "ωB97M-V": 34.63, "Hartree–Fock": 43.01, "MP2": 29.28, "ZBL": 74.8, "Kr–C": 67.79, "Molière": 90.91}, {"distance_Å": 1.3, "r²SCAN": 18.41, "LDA": 14.36, "PBE0": 19.06, "ωB97M-V": 19.34, "Hartree–Fock": 28.49, "MP2": 13.38, "CCSD(T)": 18.83, "ZBL": 51.9, "Kr–C": 45.75, "Molière": 60.29}, {"distance_Å": 1.4, "r²SCAN": 9.566, "LDA": 5.542, "PBE0": 10.34, "ωB97M-V": 10.58, "Hartree–Fock": 20.17, "MP2": 3.681, "CCSD(T)": 9.864, "ZBL": 36.57, "Kr–C": 31.12, "Molière": 40.23}, {"distance_Å": 1.5, "r²SCAN": 4.561, "LDA": 0.66, "PBE0": 5.557, "ωB97M-V": 5.789, "Hartree–Fock": 14.6, "MP2": -1.431, "CCSD(T)": 4.886, "ZBL": 26.14, "Kr–C": 21.32, "Molière": 26.97}, {"distance_Å": 1.6, "r²SCAN": 1.293, "LDA": -1.933, "PBE0": 2.719, "ωB97M-V": 3.139, "Hartree–Fock": 10.28, "MP2": -1.631, "CCSD(T)": 2.179, "ZBL": 18.93, "Kr–C": 14.68, "Molière": 18.17}, {"distance_Å": 1.8, "r²SCAN": -1.448, "LDA": -4.487, "PBE0": -0.047, "ωB97M-V": 0.4, "Hartree–Fock": 5.225, "MP2": -1.397, "CCSD(T)": -1.029, "ZBL": 10.28, "Kr–C": 7.053, "Molière": 8.337}, {"distance_Å": 2.0, "r²SCAN": -2.404, "LDA": -4.681, "PBE0": -1.356, "ωB97M-V": -1.013, "Hartree–Fock": 2.363, "MP2": -1.157, "CCSD(T)": -1.662, "ZBL": 5.809, "Kr–C": 3.436, "Molière": 3.873}], "closest_approach": {"about": "The turning point of a head-on collision with that energy in the centre-of-mass frame, by interpolating each method's energies.", "values": [{"energy_eV": 1, "distance_Å": {"r²SCAN": 1.614, "LDA": 1.49, "PBE0": 1.704, "ωB97M-V": 1.743, "MP2": 1.433, "CCSD(T)": 1.651, "ZBL": 2.686, "Kr–C": 2.35, "Molière": 2.36}, "formulas'_errors_in_%_of_r²SCAN's_distance": {"ZBL": 66.5, "Kr–C": 45.6, "Molière": 46.2}, "of_the_methods_but_Hartree–Fock": {"spread_in_%_of_r²SCAN's_distance": 19.2, "against_ZBL": "all stop the atoms closer together"}}, {"energy_eV": 3, "distance_Å": {"r²SCAN": 1.541, "LDA": 1.444, "PBE0": 1.587, "ωB97M-V": 1.607, "Hartree–Fock": 1.943, "MP2": 1.409, "CCSD(T)": 1.565, "ZBL": 2.246, "Kr–C": 2.038, "Molière": 2.067}, "formulas'_errors_in_%_of_r²SCAN's_distance": {"ZBL": 45.8, "Kr–C": 32.3, "Molière": 34.2}, "of_the_methods_but_Hartree–Fock": {"spread_in_%_of_r²SCAN's_distance": 12.9, "against_ZBL": "all stop the atoms closer together"}}, {"energy_eV": 10, "distance_Å": {"r²SCAN": 1.393, "LDA": 1.342, "PBE0": 1.405, "ωB97M-V": 1.409, "Hartree–Fock": 1.608, "MP2": 1.329, "CCSD(T)": 1.398, "ZBL": 1.809, "Kr–C": 1.704, "Molière": 1.753}, "formulas'_errors_in_%_of_r²SCAN's_distance": {"ZBL": 29.9, "Kr–C": 22.3, "Molière": 25.8}, "of_the_methods_but_Hartree–Fock": {"spread_in_%_of_r²SCAN's_distance": 5.8, "against_ZBL": "all stop the atoms closer together"}}, {"energy_eV": 30, "distance_Å": {"r²SCAN": 1.22, "LDA": 1.198, "PBE0": 1.223, "ωB97M-V": 1.225, "Hartree–Fock": 1.287, "MP2": 1.197, "CCSD(T)": 1.222, "ZBL": 1.458, "Kr–C": 1.41, "Molière": 1.473}, "formulas'_errors_in_%_of_r²SCAN's_distance": {"ZBL": 19.6, "Kr–C": 15.6, "Molière": 20.8}, "of_the_methods_but_Hartree–Fock": {"spread_in_%_of_r²SCAN's_distance": 2.3, "against_ZBL": "all stop the atoms closer together"}}, {"energy_eV": 100, "distance_Å": {"r²SCAN": 1.003, "LDA": 0.996, "PBE0": 1.004, "ωB97M-V": 1.005, "Hartree–Fock": 1.017, "MP2": 0.999, "CCSD(T)": 1.005, "ZBL": 1.124, "Kr–C": 1.104, "Molière": 1.177}, "formulas'_errors_in_%_of_r²SCAN's_distance": {"ZBL": 12.0, "Kr–C": 10.0, "Molière": 17.3}, "of_the_methods_but_Hartree–Fock": {"spread_in_%_of_r²SCAN's_distance": 0.9, "against_ZBL": "all stop the atoms closer together"}}, {"energy_eV": 300, "distance_Å": {"r²SCAN": 0.799, "LDA": 0.796, "PBE0": 0.799, "ωB97M-V": 0.799, "Hartree–Fock": 0.802, "MP2": 0.798, "CCSD(T)": 0.799, "ZBL": 0.858, "Kr–C": 0.848, "Molière": 0.919}, "formulas'_errors_in_%_of_r²SCAN's_distance": {"ZBL": 7.4, "Kr–C": 6.1, "Molière": 15.1}, "of_the_methods_but_Hartree–Fock": {"spread_in_%_of_r²SCAN's_distance": 0.4, "against_ZBL": "all stop the atoms closer together"}}, {"energy_eV": 1000, "distance_Å": {"r²SCAN": 0.599, "LDA": 0.598, "PBE0": 0.599, "ωB97M-V": 0.599, "Hartree–Fock": 0.6, "MP2": 0.599, "CCSD(T)": 0.6, "ZBL": 0.61, "Kr–C": 0.605, "Molière": 0.657}, "formulas'_errors_in_%_of_r²SCAN's_distance": {"ZBL": 1.8, "Kr–C": 0.9, "Molière": 9.7}, "of_the_methods_but_Hartree–Fock": {"spread_in_%_of_r²SCAN's_distance": 0.3, "against_ZBL": "all stop the atoms closer together"}}, {"energy_eV": 3000, "distance_Å": {"r²SCAN": 0.4212, "LDA": 0.4206, "PBE0": 0.4211, "ωB97M-V": 0.4212, "Hartree–Fock": 0.4216, "MP2": 0.4213, "CCSD(T)": 0.4214, "ZBL": 0.4247, "Kr–C": 0.4222, "Molière": 0.4468}, "formulas'_errors_in_%_of_r²SCAN's_distance": {"ZBL": 0.8, "Kr–C": 0.2, "Molière": 6.1}, "of_the_methods_but_Hartree–Fock": {"spread_in_%_of_r²SCAN's_distance": 0.2, "against_ZBL": "all stop the atoms closer together"}}]}, "momentum_transfer_cross_section": {"about": "The classical scattering integral of 1 − cos θ over the impact area, at that energy in the centre-of-mass frame, by our own quadrature. A calculated curve counts only where it's positive, so the pair's attraction is left out. The nuclear stopping is the energy that the moving atom loses to one at rest, integrated over the impact area, and so is that area times half its loss in a head-on collision. It's for the elements' mean masses, and leaves out electronic stopping.", "values": [{"energy_eV": 100, "area_Å²": {"r²SCAN": 3.6, "LDA": 3.55, "PBE0": 3.6, "ωB97M-V": 3.6, "MP2": 3.58, "CCSD(T)": 3.61, "ZBL": 4.64, "Kr–C": 4.45, "Molière": 4.99}, "formulas'_errors_in_%_of_r²SCAN's_area": {"ZBL": 29.0, "Kr–C": 23.7, "Molière": 38.7}, "nuclear_stopping": {"Fe on Ru": {"energy_in_the_laboratory_eV": 155, "eV_Å²": {"r²SCAN": 256.0, "ZBL": 331.0}}, "Ru on Fe": {"energy_in_the_laboratory_eV": 281, "eV_Å²": {"r²SCAN": 464.0, "ZBL": 598.0}}}}, {"energy_eV": 300, "area_Å²": {"r²SCAN": 2.36, "LDA": 2.34, "PBE0": 2.35, "ωB97M-V": 2.36, "MP2": 2.36, "CCSD(T)": 2.36, "ZBL": 2.78, "Kr–C": 2.71, "Molière": 3.16}, "formulas'_errors_in_%_of_r²SCAN's_area": {"ZBL": 18.2, "Kr–C": 15.2, "Molière": 33.9}, "nuclear_stopping": {"Fe on Ru": {"energy_in_the_laboratory_eV": 466, "eV_Å²": {"r²SCAN": 503.0, "ZBL": 595.0}}, "Ru on Fe": {"energy_in_the_laboratory_eV": 843, "eV_Å²": {"r²SCAN": 910.0, "ZBL": 1080.0}}}}, {"energy_eV": 1000, "area_Å²": {"r²SCAN": 1.36, "LDA": 1.36, "PBE0": 1.36, "ωB97M-V": 1.36, "MP2": 1.36, "CCSD(T)": 1.36, "ZBL": 1.46, "Kr–C": 1.44, "Molière": 1.71}, "formulas'_errors_in_%_of_r²SCAN's_area": {"ZBL": 7.7, "Kr–C": 5.7, "Molière": 25.4}, "nuclear_stopping": {"Fe on Ru": {"energy_in_the_laboratory_eV": 1553, "eV_Å²": {"r²SCAN": 968.0, "ZBL": 1040.0}}, "Ru on Fe": {"energy_in_the_laboratory_eV": 2810, "eV_Å²": {"r²SCAN": 1750.0, "ZBL": 1890.0}}}}, {"energy_eV": 3000, "area_Å²": {"r²SCAN": 0.73, "LDA": 0.728, "PBE0": 0.729, "ωB97M-V": 0.73, "MP2": 0.731, "CCSD(T)": 0.73, "ZBL": 0.742, "Kr–C": 0.732, "Molière": 0.847}, "formulas'_errors_in_%_of_r²SCAN's_area": {"ZBL": 1.7, "Kr–C": 0.3, "Molière": 16.1}, "nuclear_stopping": {"Fe on Ru": {"energy_in_the_laboratory_eV": 4658, "eV_Å²": {"r²SCAN": 1560.0, "ZBL": 1580.0}}, "Ru on Fe": {"energy_in_the_laboratory_eV": 8429, "eV_Å²": {"r²SCAN": 2820.0, "ZBL": 2870.0}}}}]}, "electronic_states": {"about": "In r²SCAN. The screening is the energy as a share of the bare nuclei's repulsion. The spin is the excess of electrons with one spin over those with the other, or 2S. Where S² is well over S(S + 1), the determinant mixes several spin states, and its spin needn't be the true ground state's. Other methods' spins are given where their lowest configuration's differs. A dipole is positive if the second atom's end is. The next configuration's energy is over the lowest's, and is given only where one that was run lies within 1 eV. It has to differ in its numbers of σ, π, δ or φ electrons, or of doubly filled orbitals.", "values": [{"distance_Å": 0.25, "screening": 0.176, "electrons": "28 σ, 28 π, 12 δ, 2 φ", "spin": 2, "S²": 2.0, "highest_filled_level_eV": -2.06, "dipole_D": -0.73, "next_configuration_eV": 0.47, "starts_tried": 23}, {"distance_Å": 0.3, "screening": 0.136, "electrons": "30 σ, 28 π, 12 δ", "spin": 0, "S²": 0.0, "highest_filled_level_eV": -4.41, "dipole_D": -0.52, "starts_tried": 9}, {"distance_Å": 0.35, "screening": 0.106, "electrons": "30 σ, 28 π, 12 δ", "spin": 0, "S²": 0.0, "highest_filled_level_eV": -3.98, "dipole_D": -0.62, "next_configuration_eV": 0.43, "starts_tried": 12}, {"distance_Å": 0.4, "screening": 0.0843, "electrons": "29 σ, 29 π, 12 δ", "spin": 2, "S²": 2.01, "highest_filled_level_eV": -3.8, "dipole_D": 0.87, "next_configuration_eV": 0.36, "starts_tried": 11}, {"distance_Å": 0.45, "screening": 0.0677, "electrons": "28 σ, 30 π, 12 δ", "spin": 2, "S²": 2.03, "highest_filled_level_eV": -4.16, "dipole_D": 1.16, "next_configuration_eV": 0.05, "starts_tried": 15}, {"distance_Å": 0.5, "screening": 0.0551, "electrons": "29 σ, 29 π, 12 δ", "spin": 2, "S²": 2.01, "highest_filled_level_eV": -4.18, "dipole_D": 1.36, "next_configuration_eV": 0.05, "starts_tried": 20}, {"distance_Å": 0.6, "screening": 0.0363, "electrons": "30 σ, 29 π, 11 δ", "spin": 2, "S²": 2.02, "highest_filled_level_eV": -3.79, "dipole_D": 0.11, "spin_in_other_methods": {"Hartree–Fock": 4}, "next_configuration_eV": 0.15, "starts_tried": 23}, {"distance_Å": 0.7, "screening": 0.0227, "electrons": "30 σ, 30 π, 10 δ", "spin": 4, "S²": 6.03, "highest_filled_level_eV": -4.29, "dipole_D": 0.3, "next_configuration_eV": 0.76, "starts_tried": 26}, {"distance_Å": 0.8, "screening": 0.0145, "electrons": "30 σ, 30 π, 10 δ", "spin": 4, "S²": 6.06, "highest_filled_level_eV": -4.37, "dipole_D": 0.28, "next_configuration_eV": 0.71, "starts_tried": 25}, {"distance_Å": 0.9, "screening": 0.00943, "electrons": "30 σ, 30 π, 10 δ", "spin": 4, "S²": 6.11, "highest_filled_level_eV": -4.46, "dipole_D": 0.26, "next_configuration_eV": 0.33, "starts_tried": 24}, {"distance_Å": 1.0, "screening": 0.00617, "electrons": "30 σ, 29 π, 11 δ", "spin": 2, "S²": 2.08, "highest_filled_level_eV": -3.59, "dipole_D": 0.08, "next_configuration_eV": 0.18, "starts_tried": 24}, {"distance_Å": 1.1, "screening": 0.00396, "electrons": "30 σ, 29 π, 11 δ", "spin": 2, "S²": 2.15, "highest_filled_level_eV": -3.5, "dipole_D": 0.25, "spin_in_other_methods": {"LDA": 0}, "next_configuration_eV": 0.02, "starts_tried": 21}, {"distance_Å": 1.2, "screening": 0.00245, "electrons": "31 σ, 28 π, 11 δ", "spin": 0, "S²": 0.62, "highest_filled_level_eV": -3.28, "dipole_D": -0.08, "spin_in_other_methods": {"Hartree–Fock": 2}, "next_configuration_eV": 0.08, "starts_tried": 49}, {"distance_Å": 1.3, "screening": 0.00145, "electrons": "30 σ, 28 π, 12 δ", "spin": 0, "S²": 0.46, "highest_filled_level_eV": -3.18, "dipole_D": 0.04, "next_configuration_eV": 0.21, "starts_tried": 44}, {"distance_Å": 1.4, "screening": 0.000813, "electrons": "30 σ, 28 π, 12 δ", "spin": 0, "S²": 0.34, "highest_filled_level_eV": -3.16, "dipole_D": 0.16, "spin_in_other_methods": {"Hartree–Fock": 2}, "next_configuration_eV": 0.23, "starts_tried": 42}, {"distance_Å": 1.5, "screening": 0.000415, "electrons": "30 σ, 29 π, 11 δ", "spin": 2, "S²": 2.07, "highest_filled_level_eV": -3.38, "dipole_D": 0.73, "spin_in_other_methods": {"LDA": 0, "PBE0": 0, "ωB97M-V": 0, "Hartree–Fock": 4, "MP2": 0, "CCSD(T)": 0}, "next_configuration_eV": 0.04, "starts_tried": 54}, {"distance_Å": 1.6, "screening": 0.000126, "electrons": "30 σ, 30 π, 10 δ", "spin": 4, "S²": 6.07, "highest_filled_level_eV": -4.08, "dipole_D": 0.87, "spin_in_other_methods": {"ωB97M-V": 2, "Hartree–Fock": 2, "MP2": 0}, "next_configuration_eV": 0.32, "starts_tried": 54}, {"distance_Å": 1.8, "screening": -0.000158, "electrons": "30 σ, 30 π, 10 δ", "spin": 4, "S²": 6.13, "highest_filled_level_eV": -4.54, "dipole_D": 0.62, "spin_in_other_methods": {"Hartree–Fock": 2}, "next_configuration_eV": 0.34, "starts_tried": 52}, {"distance_Å": 2.0, "screening": -0.000292, "electrons": "31 σ, 30 π, 9 δ", "spin": 6, "S²": 12.08, "highest_filled_level_eV": -4.24, "dipole_D": 0.1, "spin_in_other_methods": {"LDA": 4, "Hartree–Fock": 8}, "next_configuration_eV": 0.43, "starts_tried": 54}]}, "convergence_with_the_basis": [{"distance_Å": 0.4, "r²SCAN_eV": {"double_zeta": 3516.0, "triple_zeta": 3473.3, "quadruple_zeta": 3467.5}, "triple_over_quadruple_in_%": 0.2}, {"distance_Å": 0.8, "r²SCAN_eV": {"double_zeta": 303.3, "triple_zeta": 298.3, "quadruple_zeta": 297.4}, "triple_over_quadruple_in_%": 0.3}, {"distance_Å": 1.2, "r²SCAN_eV": {"double_zeta": 34.78, "triple_zeta": 33.69, "quadruple_zeta": 33.53}, "triple_over_quadruple_in_%": 0.5}, {"distance_Å": 1.5, "r²SCAN_eV": {"double_zeta": 4.791, "triple_zeta": 4.561, "quadruple_zeta": 4.54}, "triple_over_quadruple_in_%": 0.5}], "against_VASP": {"about": "How close VASP's PAW files can come. These are other runs than those above: r²SCAN without spin and with Fermi smearing of 0.3 eV, for the pair and its atoms, so that both codes treat spin and occupations alike. The values are free energies. VASP had its PBE-made files, a cubic box of 11 Å and the stated cutoff. Its error is against PySCF with all electrons, and includes those of its frozen cores, its overlapping spheres, its cutoff and its box, and that of PySCF's basis. The box's reached 3.5% in tests with Cs, at 3 eV. VASP's error is given as a percentage only where the all-electron repulsion is over 3 eV. A null is a run that didn't converge or finish, as VASP's may not where its spheres overlap far.", "values": [{"distance_Å": 0.9, "all_electrons_eV": 168.3, "VASP_eV": {"Fe and Ru at 400 eV": 47.33, "Fe_pv and Ru_pv at 400 eV": 174.5, "Fe_sv_GW and Ru_sv_GW at 900 eV": 234.2}, "error_in_%": {"Fe and Ru at 400 eV": -71.9, "Fe_pv and Ru_pv at 400 eV": 3.6, "Fe_sv_GW and Ru_sv_GW at 900 eV": 39.1}}, {"distance_Å": 1.0, "all_electrons_eV": 96.92, "VASP_eV": {"Fe and Ru at 400 eV": 20.99, "Fe_pv and Ru_pv at 400 eV": 92.87, "Fe_sv_GW and Ru_sv_GW at 900 eV": 125.8}, "error_in_%": {"Fe and Ru at 400 eV": -78.3, "Fe_pv and Ru_pv at 400 eV": -4.2, "Fe_sv_GW and Ru_sv_GW at 900 eV": 29.8}}, {"distance_Å": 1.1, "all_electrons_eV": 54.47, "VASP_eV": {"Fe and Ru at 400 eV": 7.36, "Fe_pv and Ru_pv at 400 eV": 48.65, "Fe_sv_GW and Ru_sv_GW at 900 eV": 66.44}, "error_in_%": {"Fe and Ru at 400 eV": -86.5, "Fe_pv and Ru_pv at 400 eV": -10.7, "Fe_sv_GW and Ru_sv_GW at 900 eV": 22.0}}, {"distance_Å": 1.2, "all_electrons_eV": 28.87, "VASP_eV": {"Fe and Ru at 400 eV": 1.292, "Fe_pv and Ru_pv at 400 eV": 25.6, "Fe_sv_GW and Ru_sv_GW at 900 eV": 33.71}, "error_in_%": {"Fe and Ru at 400 eV": -95.5, "Fe_pv and Ru_pv at 400 eV": -11.3, "Fe_sv_GW and Ru_sv_GW at 900 eV": 16.7}}, {"distance_Å": 1.3, "all_electrons_eV": 13.65, "VASP_eV": {"Fe and Ru at 400 eV": -1.16, "Fe_pv and Ru_pv at 400 eV": 13.36, "Fe_sv_GW and Ru_sv_GW at 900 eV": 15.54}, "error_in_%": {"Fe and Ru at 400 eV": -108.5, "Fe_pv and Ru_pv at 400 eV": -2.1, "Fe_sv_GW and Ru_sv_GW at 900 eV": 13.8}}, {"distance_Å": 1.4, "all_electrons_eV": 4.839, "VASP_eV": {"Fe and Ru at 400 eV": -2.285, "Fe_pv and Ru_pv at 400 eV": 6.225, "Fe_sv_GW and Ru_sv_GW at 900 eV": 5.532}, "error_in_%": {"Fe and Ru at 400 eV": -147.2, "Fe_pv and Ru_pv at 400 eV": 28.7, "Fe_sv_GW and Ru_sv_GW at 900 eV": 14.3}}, {"distance_Å": 1.5, "all_electrons_eV": -0.125, "VASP_eV": {"Fe and Ru at 400 eV": -3.153, "Fe_pv and Ru_pv at 400 eV": 1.624, "Fe_sv_GW and Ru_sv_GW at 900 eV": 0.133}}, {"distance_Å": 1.6, "all_electrons_eV": -2.854, "VASP_eV": {"Fe and Ru at 400 eV": -3.982, "Fe_pv and Ru_pv at 400 eV": -1.427, "Fe_sv_GW and Ru_sv_GW at 900 eV": -2.738}}, {"distance_Å": 1.8, "all_electrons_eV": -4.931, "VASP_eV": {"Fe and Ru at 400 eV": -5.05, "Fe_pv and Ru_pv at 400 eV": -4.44, "Fe_sv_GW and Ru_sv_GW at 900 eV": -4.891}}, {"distance_Å": 2.0, "all_electrons_eV": -5.013, "VASP_eV": {"Fe and Ru at 400 eV": -5.039, "Fe_pv and Ru_pv at 400 eV": -4.915, "Fe_sv_GW and Ru_sv_GW at 900 eV": -4.997}}, {"distance_Å": 2.2, "all_electrons_eV": -4.418, "VASP_eV": {"Fe and Ru at 400 eV": -4.424, "Fe_pv and Ru_pv at 400 eV": -4.391, "Fe_sv_GW and Ru_sv_GW at 900 eV": -4.408}}]}, "notes_on_the_results": {"doubts": ["At 1, 1.6, 1.8, 2 Å a coupled-cluster amplitude is over 0.25, so one determinant describes the pair poorly, and MP2 and CCSD(T) are less sure there.", "At 1.3, 1.4, 1.5, 1.6 Å MP2 is over 1.5 eV and over 10% from CCSD(T), so its second order isn't enough there."]}, "run_times": ["a free atom's levels in PySCF, in r²SCAN and then Hartree–Fock, to choose its frozen core, 2 runs (1 atoms): 9 to 31 s each on 16 vCPUs (AMD EPYC).", "all-electron runs of a free atom in PySCF: a search of its configurations in r²SCAN, and then LDA, PBE0, ωB97M-V, Hartree–Fock, MP2 and CCSD(T), 2 runs (1 atoms): 110 to 129 s each on 16 vCPUs (AMD EPYC, Intel Xeon).", "all-electron runs of the pair at each distance in PySCF: a search of its configurations in r²SCAN, and then LDA, PBE0, ωB97M-V, Hartree–Fock, MP2 and CCSD(T) (2 atoms): 16,989 s on 32 vCPUs (Intel Xeon).", "a search of the pair's configurations, in all-electron Hartree–Fock in PySCF (2 atoms): 3,377 s on 16 vCPUs (AMD EPYC).", "all-electron runs of a free atom in PySCF, from each high-spin filling of its s and d orbitals: r²SCAN, LDA, PBE0, ωB97M-V, Hartree–Fock, MP2 and CCSD(T), 2 runs (1 atoms): 98 to 512 s each on 16 vCPUs (AMD EPYC).", "all-electron r²SCAN single points without spin in PySCF, of the pair and its atoms (2 atoms): 245 s on 16 vCPUs (AMD EPYC)."]}